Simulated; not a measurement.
{"formula": "CsTbP4O12", "space_group": "P2_1", "property": "surface energy and band edges", "of": {"face": "(1 0 -1)", "termination": "half a plane of O, with 2 O at 0.41 Å, half a plane of O at 0.56 Å and TbP at 0.90 Å beneath it as cut"}, "method": {"name": "r²SCAN on a slab, with HSE06 for the band edges that are marked so", "program": "our DFT code", "known_error": "In our tests on ten faces, ionisation energies were on average 0.4 eV off in HSE06 and 0.8 in r²SCAN, and up to 1.1 and 1.7 too low (MgO), and seven faces' affinities 0.3 and 0.4 eV off on average, and up to 0.9 and 1.2; the surface energy is untested."}, "notes": ["The band edges are the crystal's own, and leave out the face's states in the gap.", "The cut isn't flat, but goes round some atoms.", "The cut breaks 6.5 Cs–O (3.19 to 3.22 Å) and 6.5 Tb–O (2.33 to 2.42 Å) bonds per nm², for the two new faces together.", "The band edges leave out the 4f levels of Tb, which may really lie in the gap and set the ionisation energy or the affinity.", "The slab is bare and stoichiometric. A learned potential (PET-OMat) chose its cut and starting positions, from which r²SCAN relaxed it, with its middle held. A reconstruction may have been missed.", "The remaining notes are on the crystal's structure and ground state.", "Tb is calculated as trivalent, with its 4f electrons held in the core, so their moment and levels are left out. Its PAW file is pslibrary's, regenerated with an added f projector that was set by agreement with VASP.", "Tb's filled 4f level can really lie above the anions' bands, and narrow the gap greatly.", "The gap in r²SCAN is usually too narrow, unless a real 4f level lies inside it."], "caution": "Some of these results are doubtful; see the notes after them.", "values": {"surface_energy_J_per_m2": 0.56, "ionisation_energy_eV": 8.45, "electron_affinity_eV": 2.34, "ionisation_energy_hse06_eV": 9.31, "electron_affinity_hse06_eV": 2.1, "gap_at_face_eV": 5.26, "filled_surface_states_above_valence_top_eV": 0.68, "empty_surface_states_below_conduction_bottom_eV": 0.17, "tensile_surface_stress_averaged_over_directions_N_per_m": 0.2, "outer_atoms_move_out_from_slab_middle_A": {"O": 0.38}}, "structure": {"cell": {"a": 7.035, "b": 9.087, "c": 8.718, "beta": 100.08}, "sites": [["Cs", "2a", 0.1712, -0.0048, 0.1777], ["Tb", "2a", 0.3006, 0.1597, 0.6971], ["P", "2a", 0.1423, 0.5268, 0.5396], ["P", "2a", 0.1876, 0.5861, 0.2232], ["P", "2a", 0.4177, 0.3875, 0.0667], ["P", "2a", 0.4429, 0.7689, 0.6225], ["O", "2a", 0.0176, 0.1344, 0.8186], ["O", "2a", 0.0461, 0.1041, 0.4966], ["O", "2a", 0.156, 0.3893, 0.6322], ["O", "2a", 0.2187, 0.4916, 0.381], ["O", "2a", 0.2188, 0.4625, 0.0987], ["O", "2a", 0.2931, 0.6393, 0.6346], ["O", "2a", 0.3465, 0.6959, 0.2364], ["O", "2a", 0.3473, 0.9143, 0.5919], ["O", "2a", 0.3691, 0.3142, 0.9143], ["O", "2a", 0.4173, 0.2158, 0.4742], ["O", "2a", 0.4205, 0.9955, 0.905], ["O", "2a", 0.4484, 0.2623, 0.1981]], "relaxed_in": "r²SCAN", "starting_structure": "a measured one from the Crystallography Open Database", "slab": {"atoms": 108, "thickness_A": 17.8, "surface_cell": {"a": 9.09, "b": 10.2, "gamma": 90.0}}}, "ground_state": {"method": "r²SCAN", "program": "our DFT code", "energy_above_hull_meV_per_atom": 0, "magnetic_order_without_4f_moments": "none"}, "notes_on_the_results": {"notes": ["The gap is wider than any in our tests, so the band edges may be off by more than in those.", "The surface stress isn't converged with thickness: a thinner slab gives 0.6 N/m."]}, "run_times": {"this_property": ["The learned potential PET-OMat, first guess at the structure, which DFT may not use (36 atoms): 14 s on 4 vCPUs (AMD EPYC).", "The learned potential PET-OMat, screening and relaxations of candidate slabs, 4 runs: from 2.9 min (at most 128 atoms, 1 face) to 13 min (at most 128 atoms, 13 faces) on 16 vCPUs, summing to 28 min.", "Our DFT code, r²SCAN relaxation in a fixed cell, 6 runs (cell with vacuum): from 42 s (72 atoms, 4 k-points, 7 steps) to 1.7 min (108 atoms, 4 k-points, 9 steps) on 16 vCPUs, summing to 7.0 min.", "Our DFT code, r²SCAN single point, 12 runs: from 10 s (36 atoms, 30 k-points) to 53 s (108 atoms, 9 k-points, cell with vacuum) on 16 vCPUs, summing to 5.4 min.", "Our DFT code, r²SCAN single point with band energies, 3 runs (108 atoms, cell with vacuum): from 94 s (9 k-points, bands at 14 k-points) to 2.5 min (6 k-points, bands at 12 k-points) on 16 vCPUs, summing to 6.5 min.", "Our DFT code, r²SCAN single point with band energies, 2 runs (36 atoms, bands at 1 k-point): 51 s (12 k-points) and 65 s (16 k-points) on 4 vCPUs (Intel Xeon).", "Our DFT code, HSE06 single point with band energies (36 atoms, 12 k-points, bands at 3 k-points): 4.0 min on 16 vCPUs (AMD EPYC).", "Our DFT code, HSE06 single point, unfinished (72 atoms, 4 k-points, cell with vacuum): 5.0 h on 16 vCPUs (AMD EPYC).", "Our DFT code, HSE06 single point, 2 runs (72 atoms, 4 k-points, cell with vacuum): 25 to 26 min each on 32 vCPUs (AMD EPYC).", "Together these used 121 vCPU-hours.", "These runs were for 3 cuts of its faces together."]}}